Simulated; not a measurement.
{"formula": "Co3Si", "space_group": "Pmmn", "property": "optical response and colour of a metal", "method": {"name": "r²SCAN", "program": "dft", "known_error": "In our tests on 21 metals, its reflectance near 633 nm missed the measured one by 4 percentage points in the median, but by 19 to 28 in copper, TiN and AuAl₂, and in an earlier test by 38 in VN."}, "notes": ["The spectrum is that of independent particles, without local fields or spin–orbit coupling. The free electrons' damping isn't calculated, but taken as 0.1 eV. The transitions between bands are smeared by 0.1 eV, and their lifetimes, which would smooth peaks and dips, are left out.", "A reflectance is a flat surface's at normal incidence, and the colour is that of its mirror reflection in daylight. They and ε are means over polarisations. The film is free-standing and has that mean ε, and the sunlight is AM1.5G. The sphere is far smaller than the wavelength, and a value for a range is a mean over photon energy.", "These are the figures of the magnetic order that is given, and can change much with that order. The plasma energy and colour can be far off if the moments are false.", "The lowest plasmon is taken as the first energy at which ε₁ rises through zero with an ε₂ under 2, or under 5 if that zero is sharp. The strongest peak of energy loss can lie far higher. Over 8 eV ε₁ often grazes zero, so the plasmon can be many eV wide, and another zero could have counted. Its energy hasn't been tested against measurement.", "The remaining notes are on the crystal's structure and ground state.", "r²SCAN puts the magnetic metals Cr, Fe and Co too low in energy beside many of their compounds, so one that has been made can seem unstable, most of all where that element is among its competing phases.", "r²SCAN can give a metal moments that are too large, or that the real one lacks, and can choose the wrong order."], "structure": {"origin_choice": 2, "cell": {"a": 4.011, "b": 4.878, "c": 4.319}, "sites": [["Co", "2a", 0.25, 0.25, 0.1513], ["Co", "4e", 0.25, 0.0022, 0.6569], ["Si", "2b", 0.25, 0.75, 0.1627]], "relaxed_in": "r²SCAN", "starting_structure": "a calculated one from the Alexandria database"}, "values": {"unscreened_plasma_energy_of_free_electrons_eV": 5.16, "least_unscreened_plasma_energy_over_polarisations_eV": 4.62, "polarisation_of_plasmon_and_onset": "along a", "lowest_plasmon_eV": 20.08, "interband_onset_eV": null, "reflectance_percent": {"450 nm": 59, "550 nm": 64, "633 nm": 64, "650 nm": 64}, "permittivity_at_633_nm": {"ε1": -8.5, "ε2": 24}, "interband_ε2": {"0.5 eV": 63, "0.75 eV": 51, "1 eV": 41, "1.25 eV": 36, "1.5 eV": 33, "2 eV": 23, "3 eV": 11, "5 eV": 6.4}, "plasmonic_quality_−ε1/ε2_at_633_nm": 0.36, "colour_CIELAB": {"L*": 83, "a*": 0, "b*": 4, "C*": 4}, "sunlight_absorbed_by_an_opaque_piece_percent": 34, "daylight_through_a_10_nm_film_percent": 21, "width_of_hyperbolic_range_eV": 0.0, "absorption_of_a_small_sphere_in_water_um2_per_um3": {"400 to 700 nm": 16, "700 to 1350 nm": 4.0}, "mean_interband_ε2_from_800_to_2500_nm": 43}, "ground_state": {"method": "r²SCAN", "program": "dft", "energy_above_hull_meV_per_atom": 81, "magnetic_order": "ferromagnetic"}, "notes_on_the_results": {"notes": ["The free electrons' plasma energy is 5.16 eV (5.9 along a, 4.6 along b and 4.9 along c). The plasmon is given for light polarised along a, where the crystal conducts best. That polarisation's ε₁ first rises through zero at 4.38 eV, but with an ε₂ of 5.7 that is too damped to count as a plasmon. The lowest zero that is sharp, or has little loss, is the plasmon at 20.08 eV.", "Up to 8 eV, the mean ε₂ of the transitions between bands has a local peak of 7.9 at 5.9 eV. For light polarised along a, the ε₂ of the transitions between bands is already over 1 at 0.3 eV, the lowest energy that is looked at, so no onset is given. A clear window, in which it stays under 1 just above the plasmon, is looked for only where the plasmon lies under 5 eV.", "At 633 nm, depending on the polarisation, it reflects 64% along a, 60% along b and 68% along c, a contrast of 7 points by the unrounded values.", "Between 0.5 and 5 eV, a small sphere of it in water absorbs with its most prominent peak at 4.16 eV, where its cross-section for each volume is 62 μm² per μm³ and ε is −1.6 + 6.1i for the polarisation that absorbs most. The sphere's plasmon needs ε₁ near −3.5 and a small ε₂.", "From 6.34 eV to 7.57 eV, ε₁ is negative for one polarisation and positive for another, and that is the widest of several such stretches. But to count as hyperbolic it has to be larger in size than ε₂ in both, and no such range is 0.05 eV wide. Within that stretch it comes nearest at 7.03 eV, where ε is 1.4 + 6.6i along a, −1.3 + 6.3i along b and −0.10 + 6.5i along c.", "The remaining notes are on the crystal's structure and ground state.", "Another structure of this formula, one built by analogy with a form of Fe₃Si, in space group Fm-3m, lies 81 meV per atom below the crystal."]}, "run_times": {"this_property": ["r²SCAN single point with independent-particle optics (8 atoms, 1,008 k-points, 504-point k-mesh for the optics, 121 bands, k·p interpolation between the k-points, spin-polarised): 65 s on 16 vCPUs (AMD EPYC)."]}}